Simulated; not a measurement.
{"formula": "NaAg2TcBr8", "space_group": "P2/m", "property": "electric field gradients and quadrupole couplings", "method": {"name": "r²SCAN+rVV10", "program": "dft", "known_error": "In our tests on 74 crystals, none a known magnet or with a U, 83 quadrupole couplings lay typically 10% from the measured ones, but small ones can be far off, and in four salts with nearly degenerate d orbitals Fe's Mössbauer splittings were mostly 1.6 to 3 times too large."}, "notes": ["The gradients are for atoms at rest. Vzz is the tensor's principal value of largest size. A coupling is the size of eQVzz/h, for the isotope's tabulated quadrupole moment Q (Stone, IAEA, INDC(NDS)-0833, 2021). A site's number counts its element's sites in the structure's order.", "The gradients are those of the magnetic state, whose order, uneven filling of the orbitals or slight distortion can give a site a gradient or an asymmetry that the structure's symmetry forbids. Where it makes a site's atoms differ, the largest is given. An NQR line leaves out the hyperfine field of that order, which would split it.", "The remaining notes are on the crystal's structure and ground state.", "Without a U, r²SCAN+rVV10 can turn an insulating oxide or halide with moments into a metal.", "r²SCAN+rVV10 can give a metal moments that are too large, or that the real one lacks, and can choose the wrong order."], "caution": "Some of these results are doubtful; see the notes after them.", "values": {"sites": {"Na": {"Vzz_1e21_V_per_m2": 0.34, "asymmetry": 0.46, "isotope": "23Na", "quadrupole_coupling_size_MHz": 0.846, "highest_NQR_line_MHz": 0.437}, "Ag": {"Vzz_1e21_V_per_m2": -2.25, "asymmetry": 0.14}, "Tc": {"Vzz_1e21_V_per_m2": 3.05, "asymmetry": 0.37, "isotope": "99Tc", "quadrupole_coupling_size_MHz": 9.5, "highest_NQR_line_MHz": 1.57}, "Br1": {"Vzz_1e21_V_per_m2": 27.2, "asymmetry": 0.76, "Vzz_axis": "at 43° to its shortest bond (to Ag)", "isotope": "79Br", "quadrupole_coupling_size_MHz": 203, "highest_NQR_line_MHz": 111}, "Br2": {"Vzz_1e21_V_per_m2": 22.8, "asymmetry": 0.71, "Vzz_axis": "towards a neighbouring Tc", "isotope": "79Br", "quadrupole_coupling_size_MHz": 170, "highest_NQR_line_MHz": 91.8}, "Br3": {"Vzz_1e21_V_per_m2": 29.8, "asymmetry": 0.25, "Vzz_axis": "towards a neighbouring Tc", "isotope": "79Br", "quadrupole_coupling_size_MHz": 223, "highest_NQR_line_MHz": 112}}}, "structure": {"cell": {"a": 6.857, "b": 7.956, "c": 6.59, "beta": 114.29}, "sites": [["Na", "1a", 0, 0, 0], ["Ag", "2j", 0.5, 0.2279, 0], ["Tc", "1b", 0, 0.5, 0], ["Br", "2m", 0.2436, 0, 0.7277], ["Br", "2n", 0.2301, 0.5, 0.781], ["Br", "4o", 0.237, 0.2812, 0.2596]], "relaxed_in": "r²SCAN+rVV10", "starting_structure": "a calculated one from the Alexandria database"}, "ground_state": {"method": "r²SCAN+rVV10", "program": "dft", "energy_above_hull_meV_per_atom": 11, "magnetic_order": "antiferromagnetic"}, "notes_on_the_results": {"notes": ["By Löwdin's projections, Br1's p orbital along the axis of Vzz holds 1.66 electrons, and the two across it 1.89 each on average; Br2's p orbital along the axis of Vzz holds 1.63 electrons, and the two across it 1.84 each on average; Br3's p orbital along the axis of Vzz holds 1.62 electrons, and the two across it 1.89 each on average. These counts move charge from anions to cations, so they compare only between sites with like neighbours, and to about 0.03 electron. In our tests such counts followed large changes of a gradient, but not always those of about 10%.", "At Na, Ag and Tc, a coarser mesh of k-points may change the gradient by up to a quarter, or by 0.04 × 10²¹ V/m² where it is small.", "The remaining notes are on the crystal's structure and ground state.", "The ground state's Fermi level lies about 0.2 eV below a gap of about 0.7 eV, with 2 holes between them for every 24 atoms."]}, "run_times": {"this_property": ["r²SCAN+rVV10 single point with electric field gradients, 2 runs (24 atoms, spin-polarised): 97 s (140 k-points) and 2.4 min (280 k-points) on 16 vCPUs (Intel Xeon).", "r²SCAN+rVV10 single point (24 atoms, 140 k-points, spin-polarised): 40 s on 16 vCPUs (AMD EPYC).", "Together these used 75 vCPU-minutes."]}}